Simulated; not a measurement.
{"series": "dissociative adsorption, as the face changes (reaction: AsH₃(g) → AsH₂* + H*; crystal: Si; cover of the other sites: H)", "what_changes": "the face", "about": "These values are gathered from the members' own records, and the series may have further members that aren't given here. A pair of members is compared in the methods that have both. The methods disagree on it if two put it in opposite orders, each by more than any stated margin, and it's otherwise too close to tell if one is within that margin. Signs are counted likewise. A percentage is null where the mean size is within the margin. Agreement between methods doesn't show that they're right.", "quantities": [{"quantity": "the barrier from the lowest earlier minimum on the surface to the saddle, in eV", "methods_and_checks": [{"for": ["(001)-2×1 with rebonded SB steps, at two neighbouring rebonded atoms at a step's foot (bare Si and bare Si)", "(001)-2×1 with unrebonded SB steps, at two neighbouring atoms of a step's edge (bare Si and bare Si)", "(111), at two neighbouring top atoms (bare Si and bare Si)"], "about": "Plane-wave PAW DFT on slabs in the DFT code, with no zero-point terms. A learned potential proposed the structures, r²SCAN+rVV10 converged them, and any other method is a single point on those. This sort of step missed our check against measurements. Against 3 measured activation energies of hydrides' and HCl's sticking on Si(001) and Ge(001), with zero-point terms added and the lowest of our mechanisms for each, r²SCAN+rVV10 was off by 0.33 eV on average (98% of their mean size), and too low in each. On the same structures the error was 0.26 eV (77%) in HSE06-D3(BJ), 0.21 eV (62%) in rev-vdW-DF2, 0.19 eV (57%) in RPBE. An apparent activation energy of sticking is only a rough measure of the saddle's energy from the gas. RPBE has no dispersion term, so can put a state that dispersion binds, as it does a large adsorbed molecule, far too high. The methods' agreement is therefore also counted without it."}, {"for": ["(001)-2×1, at the two atoms of one dimer (bare Si and bare Si)", "(110), at two bonded surface atoms (bare Si and bare Si)"], "about": "Plane-wave PAW DFT on slabs in the DFT code, with no zero-point terms. A learned potential proposed the structures, r²SCAN+rVV10 converged them, and any other method is a single point on those. This sort of step missed our check against measurements. Against 3 measured activation energies of hydrides' and HCl's sticking on Si(001) and Ge(001), with zero-point terms added and the lowest of our mechanisms for each, r²SCAN+rVV10 was off by 0.33 eV on average (98% of their mean size), and too low in each. On the same structures the error was 0.26 eV (77%) in HSE06-D3(BJ), 0.21 eV (62%) in rev-vdW-DF2, 0.19 eV (57%) in RPBE. An apparent activation energy of sticking is only a rough measure of the saddle's energy from the gas. RPBE has no dispersion term, so can put a state that dispersion binds, as it does a large adsorbed molecule, far too high. The methods' agreement is therefore also counted without it. A value “on a cluster” is a hybrid's on the slab, corrected to the named method on a cluster that is cut from it, and so isn't independent of that hybrid's."}], "members": [{"member": "(001)-2×1 with rebonded SB steps, at two neighbouring rebonded atoms at a step's foot (bare Si and bare Si)", "note": "A path with no barrier was found."}, {"member": "(001)-2×1 with unrebonded SB steps, at two neighbouring atoms of a step's edge (bare Si and bare Si)", "note": "Its own record lists a doubt.", "r²SCAN+rVV10": 0.08, "HSE06-D3(BJ)": 0.07, "rev-vdW-DF2": 0.06, "RPBE": 0.05}, {"member": "(001)-2×1, at the two atoms of one dimer (bare Si and bare Si)", "r²SCAN+rVV10": 0.47, "CCSD(T) on a cluster": 0.64, "HSE06-D3(BJ)": 0.52, "rev-vdW-DF2": 0.46, "RPBE": 0.45, "ωB97M-V on a cluster": 0.73}, {"member": "(110), at two bonded surface atoms (bare Si and bare Si)", "r²SCAN+rVV10": 0.48, "CCSD(T) on a cluster": 0.64, "HSE06-D3(BJ)": 0.52, "rev-vdW-DF2": 0.46, "RPBE": 0.44, "ωB97M-V on a cluster": 0.72}, {"member": "(111), at two neighbouring top atoms (bare Si and bare Si)", "note": "Its own record lists a doubt.", "r²SCAN+rVV10": 0.01, "HSE06-D3(BJ)": 0.01, "rev-vdW-DF2": 0.01, "RPBE": 0.02}], "agreement": {"margin": 0.03, "all methods but RPBE and CCSD(T) on a cluster and ωB97M-V on a cluster": {"on_each_member's_sign": {"agree": 3, "disagree": 0, "too_close_to_tell": 1}, "on_each_pair's_order": {"agree": 5, "disagree": 0, "too_close_to_tell": 1}}, "all methods": {"on_each_member's_sign": {"agree": 3, "disagree": 0, "too_close_to_tell": 1}, "on_each_pair's_order": {"agree": 4, "disagree": 0, "too_close_to_tell": 2}}, "HSE06-D3(BJ) against r²SCAN+rVV10": {"on_each_member's_sign": {"agree": 3, "disagree": 0, "too_close_to_tell": 1}, "on_each_pair's_order": {"agree": 5, "disagree": 0, "too_close_to_tell": 1}, "mean_difference": 0.02, "mean_absolute_difference_as_percent_of_the_mean_size": 9.6, "mean_absolute_difference_in_changes_between_members_as_percent_of_their_mean_size": 12.2}, "rev-vdW-DF2 against r²SCAN+rVV10": {"on_each_member's_sign": {"agree": 3, "disagree": 0, "too_close_to_tell": 1}, "on_each_pair's_order": {"agree": 5, "disagree": 0, "too_close_to_tell": 1}, "mean_difference": -0.0125, "mean_absolute_difference_as_percent_of_the_mean_size": 4.8, "mean_absolute_difference_in_changes_between_members_as_percent_of_their_mean_size": 3.9}, "RPBE against r²SCAN+rVV10": {"on_each_member's_sign": {"agree": 3, "disagree": 0, "too_close_to_tell": 1}, "on_each_pair's_order": {"agree": 4, "disagree": 0, "too_close_to_tell": 2}, "mean_difference": -0.02, "mean_absolute_difference_as_percent_of_the_mean_size": 9.6, "mean_absolute_difference_in_changes_between_members_as_percent_of_their_mean_size": 8.9}, "CCSD(T) on a cluster against r²SCAN+rVV10": {"on_each_member's_sign": {"agree": 2, "disagree": 0}, "on_each_pair's_order": {"agree": 0, "disagree": 0, "too_close_to_tell": 1}, "mean_difference": 0.165, "mean_absolute_difference_as_percent_of_the_mean_size": 34.7, "mean_absolute_difference_in_changes_between_members_as_percent_of_their_mean_size": null}, "ωB97M-V on a cluster against r²SCAN+rVV10": {"on_each_member's_sign": {"agree": 2, "disagree": 0}, "on_each_pair's_order": {"agree": 0, "disagree": 0, "too_close_to_tell": 1}, "mean_difference": 0.25, "mean_absolute_difference_as_percent_of_the_mean_size": 52.6, "mean_absolute_difference_in_changes_between_members_as_percent_of_their_mean_size": null}}}, {"quantity": "the largest rise on the whole way from the reactants to the products, any desorption included, in eV", "methods_and_checks": [{"for": ["(001)-2×1 with rebonded SB steps, at two neighbouring rebonded atoms at a step's foot (bare Si and bare Si)", "(001)-2×1 with unrebonded SB steps, at two neighbouring atoms of a step's edge (bare Si and bare Si)", "(111), at two neighbouring top atoms (bare Si and bare Si)"], "about": "Plane-wave PAW DFT on slabs in the DFT code, with no zero-point terms. A learned potential proposed the structures, r²SCAN+rVV10 converged them, and any other method is a single point on those. This sort of step missed our check against measurements. Against 3 measured activation energies of hydrides' and HCl's sticking on Si(001) and Ge(001), with zero-point terms added and the lowest of our mechanisms for each, r²SCAN+rVV10 was off by 0.33 eV on average (98% of their mean size), and too low in each. On the same structures the error was 0.26 eV (77%) in HSE06-D3(BJ), 0.21 eV (62%) in rev-vdW-DF2, 0.19 eV (57%) in RPBE. An apparent activation energy of sticking is only a rough measure of the saddle's energy from the gas. RPBE has no dispersion term, so can put a state that dispersion binds, as it does a large adsorbed molecule, far too high. The methods' agreement is therefore also counted without it."}, {"for": ["(001)-2×1, at the two atoms of one dimer (bare Si and bare Si)", "(110), at two bonded surface atoms (bare Si and bare Si)"], "about": "Plane-wave PAW DFT on slabs in the DFT code, with no zero-point terms. A learned potential proposed the structures, r²SCAN+rVV10 converged them, and any other method is a single point on those. This sort of step missed our check against measurements. Against 3 measured activation energies of hydrides' and HCl's sticking on Si(001) and Ge(001), with zero-point terms added and the lowest of our mechanisms for each, r²SCAN+rVV10 was off by 0.33 eV on average (98% of their mean size), and too low in each. On the same structures the error was 0.26 eV (77%) in HSE06-D3(BJ), 0.21 eV (62%) in rev-vdW-DF2, 0.19 eV (57%) in RPBE. An apparent activation energy of sticking is only a rough measure of the saddle's energy from the gas. RPBE has no dispersion term, so can put a state that dispersion binds, as it does a large adsorbed molecule, far too high. The methods' agreement is therefore also counted without it. A value “on a cluster” is a hybrid's on the slab, corrected to the named method on a cluster that is cut from it, and so isn't independent of that hybrid's."}], "members": [{"member": "(001)-2×1 with rebonded SB steps, at two neighbouring rebonded atoms at a step's foot (bare Si and bare Si)", "note": "A path with no barrier was found. The rise from the adsorbed complex is unknown."}, {"member": "(001)-2×1 with unrebonded SB steps, at two neighbouring atoms of a step's edge (bare Si and bare Si)", "note": "Its own record lists a doubt.", "r²SCAN+rVV10": 0.08, "HSE06-D3(BJ)": 0.07, "rev-vdW-DF2": 0.06, "RPBE": 0.05}, {"member": "(001)-2×1, at the two atoms of one dimer (bare Si and bare Si)", "r²SCAN+rVV10": 0.47, "CCSD(T) on a cluster": 0.64, "HSE06-D3(BJ)": 0.52, "rev-vdW-DF2": 0.46, "RPBE": 0.45, "ωB97M-V on a cluster": 0.73}, {"member": "(110), at two bonded surface atoms (bare Si and bare Si)", "r²SCAN+rVV10": 0.48, "CCSD(T) on a cluster": 0.64, "HSE06-D3(BJ)": 0.52, "rev-vdW-DF2": 0.46, "RPBE": 0.44, "ωB97M-V on a cluster": 0.72}, {"member": "(111), at two neighbouring top atoms (bare Si and bare Si)", "note": "Its own record lists a doubt.", "r²SCAN+rVV10": 0.01, "HSE06-D3(BJ)": 0.01, "rev-vdW-DF2": 0.01, "RPBE": 0.02}], "agreement": {"margin": 0.03, "all methods but RPBE and CCSD(T) on a cluster and ωB97M-V on a cluster": {"on_each_member's_sign": {"agree": 3, "disagree": 0, "too_close_to_tell": 1}, "on_each_pair's_order": {"agree": 5, "disagree": 0, "too_close_to_tell": 1}}, "all methods": {"on_each_member's_sign": {"agree": 3, "disagree": 0, "too_close_to_tell": 1}, "on_each_pair's_order": {"agree": 4, "disagree": 0, "too_close_to_tell": 2}}, "HSE06-D3(BJ) against r²SCAN+rVV10": {"on_each_member's_sign": {"agree": 3, "disagree": 0, "too_close_to_tell": 1}, "on_each_pair's_order": {"agree": 5, "disagree": 0, "too_close_to_tell": 1}, "mean_difference": 0.02, "mean_absolute_difference_as_percent_of_the_mean_size": 9.6, "mean_absolute_difference_in_changes_between_members_as_percent_of_their_mean_size": 12.2}, "rev-vdW-DF2 against r²SCAN+rVV10": {"on_each_member's_sign": {"agree": 3, "disagree": 0, "too_close_to_tell": 1}, "on_each_pair's_order": {"agree": 5, "disagree": 0, "too_close_to_tell": 1}, "mean_difference": -0.0125, "mean_absolute_difference_as_percent_of_the_mean_size": 4.8, "mean_absolute_difference_in_changes_between_members_as_percent_of_their_mean_size": 3.9}, "RPBE against r²SCAN+rVV10": {"on_each_member's_sign": {"agree": 3, "disagree": 0, "too_close_to_tell": 1}, "on_each_pair's_order": {"agree": 4, "disagree": 0, "too_close_to_tell": 2}, "mean_difference": -0.02, "mean_absolute_difference_as_percent_of_the_mean_size": 9.6, "mean_absolute_difference_in_changes_between_members_as_percent_of_their_mean_size": 8.9}, "CCSD(T) on a cluster against r²SCAN+rVV10": {"on_each_member's_sign": {"agree": 2, "disagree": 0}, "on_each_pair's_order": {"agree": 0, "disagree": 0, "too_close_to_tell": 1}, "mean_difference": 0.165, "mean_absolute_difference_as_percent_of_the_mean_size": 34.7, "mean_absolute_difference_in_changes_between_members_as_percent_of_their_mean_size": null}, "ωB97M-V on a cluster against r²SCAN+rVV10": {"on_each_member's_sign": {"agree": 2, "disagree": 0}, "on_each_pair's_order": {"agree": 0, "disagree": 0, "too_close_to_tell": 1}, "mean_difference": 0.25, "mean_absolute_difference_as_percent_of_the_mean_size": 52.6, "mean_absolute_difference_in_changes_between_members_as_percent_of_their_mean_size": null}}}, {"quantity": "the saddle's energy from the gas, in eV", "methods_and_checks": [{"for": ["(001)-2×1 with rebonded SB steps, at two neighbouring rebonded atoms at a step's foot (bare Si and bare Si)", "(001)-2×1 with unrebonded SB steps, at two neighbouring atoms of a step's edge (bare Si and bare Si)", "(111), at two neighbouring top atoms (bare Si and bare Si)"], "about": "Plane-wave PAW DFT on slabs in the DFT code, with no zero-point terms. A learned potential proposed the structures, r²SCAN+rVV10 converged them, and any other method is a single point on those. This sort of step missed our check against measurements. Against 3 measured activation energies of hydrides' and HCl's sticking on Si(001) and Ge(001), with zero-point terms added and the lowest of our mechanisms for each, r²SCAN+rVV10 was off by 0.33 eV on average (98% of their mean size), and too low in each. On the same structures the error was 0.26 eV (77%) in HSE06-D3(BJ), 0.21 eV (62%) in rev-vdW-DF2, 0.19 eV (57%) in RPBE. An apparent activation energy of sticking is only a rough measure of the saddle's energy from the gas. RPBE has no dispersion term, so can put a state that dispersion binds, as it does a large adsorbed molecule, far too high. The methods' agreement is therefore also counted without it."}, {"for": ["(001)-2×1, at the two atoms of one dimer (bare Si and bare Si)", "(110), at two bonded surface atoms (bare Si and bare Si)"], "about": "Plane-wave PAW DFT on slabs in the DFT code, with no zero-point terms. A learned potential proposed the structures, r²SCAN+rVV10 converged them, and any other method is a single point on those. This sort of step missed our check against measurements. Against 3 measured activation energies of hydrides' and HCl's sticking on Si(001) and Ge(001), with zero-point terms added and the lowest of our mechanisms for each, r²SCAN+rVV10 was off by 0.33 eV on average (98% of their mean size), and too low in each. On the same structures the error was 0.26 eV (77%) in HSE06-D3(BJ), 0.21 eV (62%) in rev-vdW-DF2, 0.19 eV (57%) in RPBE. An apparent activation energy of sticking is only a rough measure of the saddle's energy from the gas. RPBE has no dispersion term, so can put a state that dispersion binds, as it does a large adsorbed molecule, far too high. The methods' agreement is therefore also counted without it. A value “on a cluster” is a hybrid's on the slab, corrected to the named method on a cluster that is cut from it, and so isn't independent of that hybrid's."}], "members": [{"member": "(001)-2×1 with rebonded SB steps, at two neighbouring rebonded atoms at a step's foot (bare Si and bare Si)", "note": "A path with no barrier was found."}, {"member": "(001)-2×1 with unrebonded SB steps, at two neighbouring atoms of a step's edge (bare Si and bare Si)", "note": "Its own record lists a doubt.", "r²SCAN+rVV10": -0.55, "HSE06-D3(BJ)": -0.84, "rev-vdW-DF2": -0.64, "RPBE": -0.01}, {"member": "(001)-2×1, at the two atoms of one dimer (bare Si and bare Si)", "r²SCAN+rVV10": -0.34, "CCSD(T) on a cluster": -0.17, "HSE06-D3(BJ)": -0.48, "rev-vdW-DF2": -0.25, "RPBE": 0.14, "ωB97M-V on a cluster": -0.16}, {"member": "(110), at two bonded surface atoms (bare Si and bare Si)", "r²SCAN+rVV10": -0.35, "CCSD(T) on a cluster": -0.2, "HSE06-D3(BJ)": -0.49, "rev-vdW-DF2": -0.23, "RPBE": 0.25, "ωB97M-V on a cluster": -0.16}, {"member": "(111), at two neighbouring top atoms (bare Si and bare Si)", "note": "Its own record lists a doubt.", "r²SCAN+rVV10": -0.72, "HSE06-D3(BJ)": -0.95, "rev-vdW-DF2": -0.83, "RPBE": -0.31}], "agreement": {"margin": 0.03, "all methods but RPBE and CCSD(T) on a cluster and ωB97M-V on a cluster": {"on_each_member's_sign": {"agree": 4, "disagree": 0}, "on_each_pair's_order": {"agree": 5, "disagree": 0, "too_close_to_tell": 1}}, "all methods": {"on_each_member's_sign": {"agree": 1, "disagree": 2, "too_close_to_tell": 1}, "on_each_pair's_order": {"agree": 5, "disagree": 0, "too_close_to_tell": 1}}, "HSE06-D3(BJ) against r²SCAN+rVV10": {"on_each_member's_sign": {"agree": 4, "disagree": 0}, "on_each_pair's_order": {"agree": 5, "disagree": 0, "too_close_to_tell": 1}, "mean_difference": -0.2, "mean_absolute_difference_as_percent_of_the_mean_size": 40.8, "mean_absolute_difference_in_changes_between_members_as_percent_of_their_mean_size": 40.3}, "rev-vdW-DF2 against r²SCAN+rVV10": {"on_each_member's_sign": {"agree": 4, "disagree": 0}, "on_each_pair's_order": {"agree": 5, "disagree": 0, "too_close_to_tell": 1}, "mean_difference": 0.0025, "mean_absolute_difference_as_percent_of_the_mean_size": 20.9, "mean_absolute_difference_in_changes_between_members_as_percent_of_their_mean_size": 64.9}, "RPBE against r²SCAN+rVV10": {"on_each_member's_sign": {"agree": 1, "disagree": 2, "too_close_to_tell": 1}, "on_each_pair's_order": {"agree": 5, "disagree": 0, "too_close_to_tell": 1}, "mean_difference": 0.508, "mean_absolute_difference_as_percent_of_the_mean_size": 103.6, "mean_absolute_difference_in_changes_between_members_as_percent_of_their_mean_size": 47.0}, "CCSD(T) on a cluster against r²SCAN+rVV10": {"on_each_member's_sign": {"agree": 2, "disagree": 0}, "on_each_pair's_order": {"agree": 0, "disagree": 0, "too_close_to_tell": 1}, "mean_difference": 0.16, "mean_absolute_difference_as_percent_of_the_mean_size": 46.4, "mean_absolute_difference_in_changes_between_members_as_percent_of_their_mean_size": null}, "ωB97M-V on a cluster against r²SCAN+rVV10": {"on_each_member's_sign": {"agree": 2, "disagree": 0}, "on_each_pair's_order": {"agree": 0, "disagree": 0, "too_close_to_tell": 1}, "mean_difference": 0.185, "mean_absolute_difference_as_percent_of_the_mean_size": 53.6, "mean_absolute_difference_in_changes_between_members_as_percent_of_their_mean_size": null}}}, {"quantity": "the adsorption energy, in eV", "methods_and_checks": [{"for": ["(001)-2×1 with rebonded SB steps, at two neighbouring rebonded atoms at a step's foot (bare Si and bare Si)", "(001)-2×1 with unrebonded SB steps, at two neighbouring atoms of a step's edge (bare Si and bare Si)", "(111), at two neighbouring top atoms (bare Si and bare Si)"], "about": "Plane-wave PAW DFT on slabs in the DFT code, with no zero-point terms. A learned potential proposed the structures, r²SCAN+rVV10 converged them, and any other method is a single point on those. This sort of step missed our check against measurements. Against 3 measured activation energies of hydrides' and HCl's sticking on Si(001) and Ge(001), with zero-point terms added and the lowest of our mechanisms for each, r²SCAN+rVV10 was off by 0.33 eV on average (98% of their mean size), and too low in each. On the same structures the error was 0.26 eV (77%) in HSE06-D3(BJ), 0.21 eV (62%) in rev-vdW-DF2, 0.19 eV (57%) in RPBE. An apparent activation energy of sticking is only a rough measure of the saddle's energy from the gas. RPBE has no dispersion term, so can put a state that dispersion binds, as it does a large adsorbed molecule, far too high. The methods' agreement is therefore also counted without it."}, {"for": ["(001)-2×1, at the two atoms of one dimer (bare Si and bare Si)", "(110), at two bonded surface atoms (bare Si and bare Si)"], "about": "Plane-wave PAW DFT on slabs in the DFT code, with no zero-point terms. A learned potential proposed the structures, r²SCAN+rVV10 converged them, and any other method is a single point on those. This sort of step missed our check against measurements. Against 3 measured activation energies of hydrides' and HCl's sticking on Si(001) and Ge(001), with zero-point terms added and the lowest of our mechanisms for each, r²SCAN+rVV10 was off by 0.33 eV on average (98% of their mean size), and too low in each. On the same structures the error was 0.26 eV (77%) in HSE06-D3(BJ), 0.21 eV (62%) in rev-vdW-DF2, 0.19 eV (57%) in RPBE. An apparent activation energy of sticking is only a rough measure of the saddle's energy from the gas. RPBE has no dispersion term, so can put a state that dispersion binds, as it does a large adsorbed molecule, far too high. The methods' agreement is therefore also counted without it. A value “on a cluster” is a hybrid's on the slab, corrected to the named method on a cluster that is cut from it, and so isn't independent of that hybrid's."}], "members": [{"member": "(001)-2×1 with rebonded SB steps, at two neighbouring rebonded atoms at a step's foot (bare Si and bare Si)", "r²SCAN+rVV10": -0.66, "HSE06-D3(BJ)": -0.88, "rev-vdW-DF2": -0.77, "RPBE": -0.36}, {"member": "(001)-2×1 with unrebonded SB steps, at two neighbouring atoms of a step's edge (bare Si and bare Si)", "note": "Its own record lists a doubt.", "r²SCAN+rVV10": -0.63, "HSE06-D3(BJ)": -0.91, "rev-vdW-DF2": -0.7, "RPBE": -0.06}, {"member": "(001)-2×1, at the two atoms of one dimer (bare Si and bare Si)", "r²SCAN+rVV10": -0.81, "CCSD(T) on a cluster": -0.8, "HSE06-D3(BJ)": -1.0, "rev-vdW-DF2": -0.7, "RPBE": -0.31, "ωB97M-V on a cluster": -0.89}, {"member": "(110), at two bonded surface atoms (bare Si and bare Si)", "r²SCAN+rVV10": -0.83, "CCSD(T) on a cluster": -0.83, "HSE06-D3(BJ)": -1.01, "rev-vdW-DF2": -0.68, "RPBE": -0.19, "ωB97M-V on a cluster": -0.88}, {"member": "(111), at two neighbouring top atoms (bare Si and bare Si)", "note": "Its own record lists a doubt.", "r²SCAN+rVV10": -0.73, "HSE06-D3(BJ)": -0.95, "rev-vdW-DF2": -0.84, "RPBE": -0.34}], "agreement": {"margin": 0.03, "all methods but RPBE and CCSD(T) on a cluster and ωB97M-V on a cluster": {"on_each_member's_sign": {"agree": 5, "disagree": 0}, "on_each_pair's_order": {"agree": 2, "disagree": 4, "too_close_to_tell": 4}}, "all methods": {"on_each_member's_sign": {"agree": 5, "disagree": 0}, "on_each_pair's_order": {"agree": 1, "disagree": 4, "too_close_to_tell": 5}}, "HSE06-D3(BJ) against r²SCAN+rVV10": {"on_each_member's_sign": {"agree": 5, "disagree": 0}, "on_each_pair's_order": {"agree": 8, "disagree": 0, "too_close_to_tell": 2}, "mean_difference": -0.218, "mean_absolute_difference_as_percent_of_the_mean_size": 29.8, "mean_absolute_difference_in_changes_between_members_as_percent_of_their_mean_size": 41.8}, "rev-vdW-DF2 against r²SCAN+rVV10": {"on_each_member's_sign": {"agree": 5, "disagree": 0}, "on_each_pair's_order": {"agree": 2, "disagree": 4, "too_close_to_tell": 4}, "mean_difference": -0.006, "mean_absolute_difference_as_percent_of_the_mean_size": 15.0, "mean_absolute_difference_in_changes_between_members_as_percent_of_their_mean_size": 134.5}, "RPBE against r²SCAN+rVV10": {"on_each_member's_sign": {"agree": 5, "disagree": 0}, "on_each_pair's_order": {"agree": 3, "disagree": 3, "too_close_to_tell": 4}, "mean_difference": 0.48, "mean_absolute_difference_as_percent_of_the_mean_size": 65.6, "mean_absolute_difference_in_changes_between_members_as_percent_of_their_mean_size": 156.4}, "CCSD(T) on a cluster against r²SCAN+rVV10": {"on_each_member's_sign": {"agree": 2, "disagree": 0}, "on_each_pair's_order": {"agree": 0, "disagree": 0, "too_close_to_tell": 1}, "mean_difference": 0.005, "mean_absolute_difference_as_percent_of_the_mean_size": 0.6, "mean_absolute_difference_in_changes_between_members_as_percent_of_their_mean_size": null}, "ωB97M-V on a cluster against r²SCAN+rVV10": {"on_each_member's_sign": {"agree": 2, "disagree": 0}, "on_each_pair's_order": {"agree": 0, "disagree": 0, "too_close_to_tell": 1}, "mean_difference": -0.065, "mean_absolute_difference_as_percent_of_the_mean_size": 7.9, "mean_absolute_difference_in_changes_between_members_as_percent_of_their_mean_size": null}}}, {"quantity": "the reaction energy, in eV", "methods_and_checks": [{"for": ["(001)-2×1 with rebonded SB steps, at two neighbouring rebonded atoms at a step's foot (bare Si and bare Si)", "(001)-2×1 with unrebonded SB steps, at two neighbouring atoms of a step's edge (bare Si and bare Si)", "(111), at two neighbouring top atoms (bare Si and bare Si)"], "about": "Plane-wave PAW DFT on slabs in the DFT code, with no zero-point terms. A learned potential proposed the structures, r²SCAN+rVV10 converged them, and any other method is a single point on those. This sort of step missed our check against measurements. Against 3 measured activation energies of hydrides' and HCl's sticking on Si(001) and Ge(001), with zero-point terms added and the lowest of our mechanisms for each, r²SCAN+rVV10 was off by 0.33 eV on average (98% of their mean size), and too low in each. On the same structures the error was 0.26 eV (77%) in HSE06-D3(BJ), 0.21 eV (62%) in rev-vdW-DF2, 0.19 eV (57%) in RPBE. An apparent activation energy of sticking is only a rough measure of the saddle's energy from the gas. RPBE has no dispersion term, so can put a state that dispersion binds, as it does a large adsorbed molecule, far too high. The methods' agreement is therefore also counted without it."}, {"for": ["(001)-2×1, at the two atoms of one dimer (bare Si and bare Si)", "(110), at two bonded surface atoms (bare Si and bare Si)"], "about": "Plane-wave PAW DFT on slabs in the DFT code, with no zero-point terms. A learned potential proposed the structures, r²SCAN+rVV10 converged them, and any other method is a single point on those. This sort of step missed our check against measurements. Against 3 measured activation energies of hydrides' and HCl's sticking on Si(001) and Ge(001), with zero-point terms added and the lowest of our mechanisms for each, r²SCAN+rVV10 was off by 0.33 eV on average (98% of their mean size), and too low in each. On the same structures the error was 0.26 eV (77%) in HSE06-D3(BJ), 0.21 eV (62%) in rev-vdW-DF2, 0.19 eV (57%) in RPBE. An apparent activation energy of sticking is only a rough measure of the saddle's energy from the gas. RPBE has no dispersion term, so can put a state that dispersion binds, as it does a large adsorbed molecule, far too high. The methods' agreement is therefore also counted without it. A value “on a cluster” is a hybrid's on the slab, corrected to the named method on a cluster that is cut from it, and so isn't independent of that hybrid's."}], "members": [{"member": "(001)-2×1 with rebonded SB steps, at two neighbouring rebonded atoms at a step's foot (bare Si and bare Si)", "r²SCAN+rVV10": -2.72, "HSE06-D3(BJ)": -2.85, "rev-vdW-DF2": -2.69, "RPBE": -2.29}, {"member": "(001)-2×1 with unrebonded SB steps, at two neighbouring atoms of a step's edge (bare Si and bare Si)", "note": "Its own record lists a doubt.", "r²SCAN+rVV10": -2.58, "HSE06-D3(BJ)": -2.75, "rev-vdW-DF2": -2.56, "RPBE": -1.95}, {"member": "(001)-2×1, at the two atoms of one dimer (bare Si and bare Si)", "r²SCAN+rVV10": -2.63, "CCSD(T) on a cluster": -2.64, "HSE06-D3(BJ)": -2.72, "rev-vdW-DF2": -2.41, "RPBE": -2.02, "ωB97M-V on a cluster": -2.71}, {"member": "(110), at two bonded surface atoms (bare Si and bare Si)", "r²SCAN+rVV10": -2.64, "HSE06-D3(BJ)": -2.73, "rev-vdW-DF2": -2.4, "RPBE": -1.91}, {"member": "(111), at two neighbouring top atoms (bare Si and bare Si)", "note": "Its own record lists a doubt.", "r²SCAN+rVV10": -2.76, "HSE06-D3(BJ)": -2.89, "rev-vdW-DF2": -2.75, "RPBE": -2.26}], "agreement": {"margin": 0.03, "all methods but RPBE and CCSD(T) on a cluster and ωB97M-V on a cluster": {"on_each_member's_sign": {"agree": 5, "disagree": 0}, "on_each_pair's_order": {"agree": 7, "disagree": 2, "too_close_to_tell": 1}}, "all methods": {"on_each_member's_sign": {"agree": 5, "disagree": 0}, "on_each_pair's_order": {"agree": 6, "disagree": 2, "too_close_to_tell": 2}}, "HSE06-D3(BJ) against r²SCAN+rVV10": {"on_each_member's_sign": {"agree": 5, "disagree": 0}, "on_each_pair's_order": {"agree": 7, "disagree": 0, "too_close_to_tell": 3}, "mean_difference": -0.122, "mean_absolute_difference_as_percent_of_the_mean_size": 4.6, "mean_absolute_difference_in_changes_between_members_as_percent_of_their_mean_size": 44.4}, "rev-vdW-DF2 against r²SCAN+rVV10": {"on_each_member's_sign": {"agree": 5, "disagree": 0}, "on_each_pair's_order": {"agree": 7, "disagree": 2, "too_close_to_tell": 1}, "mean_difference": 0.104, "mean_absolute_difference_as_percent_of_the_mean_size": 3.9, "mean_absolute_difference_in_changes_between_members_as_percent_of_their_mean_size": 146.7}, "RPBE against r²SCAN+rVV10": {"on_each_member's_sign": {"agree": 5, "disagree": 0}, "on_each_pair's_order": {"agree": 7, "disagree": 1, "too_close_to_tell": 2}, "mean_difference": 0.58, "mean_absolute_difference_as_percent_of_the_mean_size": 21.8, "mean_absolute_difference_in_changes_between_members_as_percent_of_their_mean_size": 162.2}}}]}